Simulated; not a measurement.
{"formula": "Cd2ZnSe3", "space_group": "Imm2", "property": "point defect", "of": {"defect": "Sm on Cd's site"}, "method": {"name": "HSE06 supercell at one k-point, with the atoms held where r²SCAN+rVV10 left them after a search in PBEsol, and corrected for its size, with the 4f electrons of Sm held in the core, as many as Sm³⁺ has", "program": "VASP 6.6.1, with our DFT code for the band gap and the permittivities, and pydefect 0.10.1 for the correction", "known_error": "This sort of defect wasn't checked systematically, but donors' levels deeper than 0.1 eV were 0.3 eV from measured ones on average, and anion vacancies' 0.5 eV; any level at which the 4f shell of Sm gains or loses an electron is missing, and so is any charge that needs one."}, "notes": ["Charges from +1 to −1 were calculated, in a supercell of 48 atoms whose images lie 10.3 Å apart. There, at one mean-value k-point, away from Γ, VASP relaxed eleven defect structures with PBEsol, and then, with r²SCAN+rVV10, the best at each charge that the defect held. A relaxation stops, often at its first step in the second functional, once it is predicted to gain under 4 meV more in the first or 8 meV in the second, and that gain is counted. One that runs out of steps may have up to 50 meV left. The size correction (after Kumagai and Oba) uses a static permittivity of 9.7 to 9.9 by axis.", "Only the nearest neighbours are listed, so longer bonds may be left out.", "A shallow level's depth isn't the hybrid's own, since the model takes its mass and permittivity from the study in r²SCAN.", "The remaining notes are on the crystal's structure and ground state.", "The gap in r²SCAN+rVV10 is typically 20 to 30% too narrow, by our tests."], "caution": "Some of these results are doubtful; see the notes after them.", "structure": {"cell": {"a": 4.179, "b": 12.61, "c": 5.976}, "sites": [["Cd", "4d", 0, 0.3367, 0], ["Zn", "2a", 0, 0, 0.0014], ["Se", "2b", 0, 0.5, 0.7237], ["Se", "4d", 0, 0.1586, 0.7676]], "relaxed_in": "r²SCAN+rVV10", "starting_structure": "a calculated one from the Alexandria database"}, "values": {"host_band_gap_eV": 1.71, "stable_charges": [1, 0], "transition_levels": [{"charges": "+1/0", "above_valence_band_eV": 1.69, "below_conduction_band_eV": 0.02, "kind": "shallow donor"}]}, "ground_state": {"method": "r²SCAN+rVV10", "program": "our DFT code", "energy_above_hull_meV_per_atom": 8, "magnetic_order": "none"}, "notes_on_the_results": {"notes": ["VASP then ran HSE06 on two of the defect's structures and on the perfect cell, with the atoms held. Those are the states that were stable in r²SCAN or might become so, and the hybrid hasn't tested any other charge. The valence-band top is the perfect cell's highest level, moved by r²SCAN's step from its k-point to the true top, and the gap of 1.7 eV is HSE06's by our DFT code.", "As the Fermi level rises through the gap, the defect's charge goes from +1 to 0. (+1/0) is shallow: no deeper state of its electron was found, and a hydrogen-like model with a calculated band mass of 0.12 free-electron masses binds it by roughly 0.017 eV. No negative state was found to be stable in the gap.", "Counting from the valence-band top, the study from r²SCAN+rVV10's energies, in the same gap, has (+1/0) shallow, about 0.017 eV from the conduction-band bottom by a hydrogen-like model.", "At a charge of +1, it has 4 Se at 2.77 Å, where Cd had 4 Se at 2.64 Å.", "In HSE06 some of the charge is in a band at a charge of 0, so that state is left out.", "The 4f electrons of Sm are held in the core, so any band edge, level or trapping that they would bring is left out. At a charge of −1 the extra electrons spread widely from each of the search's usual starting structures that settled in PBEsol, whose conduction band lies too low. So four distorted starting structures were relaxed again at a k-point where that band lies 0.36 eV higher. The lowest structure that kept those electrons localised was relaxed in r²SCAN+rVV10 at the usual k-point, and kept them there too.", "These further numbers aren't settled. A state at a charge of 0 isn't counted, since some of the charge is in a band. If it is counted, then by HSE06's own states, at +1 and 0, (+1/0) lies 1.16 eV inside the conduction band. The energy of so spread an electron depends on the cell. At its one k-point, the perfect crystal's lowest empty level lies 1.48 eV above the conduction-band bottom, and the electron gains up to 0.10 eV by exchange with itself."]}, "run_times": {"this_property": ["Our DFT code, r²SCAN single point, 2 runs (6 atoms): 7 s (64 k-points) and 7 s (243 k-points) on 4 vCPUs.", "Our DFT code, r²SCAN single point with band energies (6 atoms, 64 k-points, bands at 78 k-points): 6 s on 16 vCPUs (AMD EPYC).", "Our DFT code, r²SCAN single point with band energies, 2 runs (6 atoms, bands at 4 k-points): 8 s (64 k-points) and 11 s (135 k-points) on 4 vCPUs.", "Our DFT code, HSE06 single point (6 atoms, 135 k-points): 52 s on 16 vCPUs (AMD EPYC).", "Our DFT code, r²SCAN DFPT Γ-point phonons, permittivity and Born charges with their ground state (6 atoms, 144 k-points, 576-point k-mesh for the density and further k-points of its own for the field's response): 87 s on 16 vCPUs (AMD EPYC).", "pydefect, finite-size charge corrections, 13 runs: 2 to 4 s each on 4 vCPUs, summing to 39 s.", "Its runs, timed or not, include those on the perfect crystal, and the semilocal search for the defect's structures."]}}